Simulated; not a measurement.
{"formula": "K5Nb(CN)8", "space_group": "I-4", "property": "large polarons", "method": {"name": "r²SCAN, by Fröhlich's model and Feynman's solution of it, from the band masses, the Born charges and the vibrations at Γ", "program": "dft", "known_error": "In our tests on six simple semiconductors and halides, the electrons' coupling lay within 20% of the value that follows from measurements in five (listed by Devreese, arXiv:cond-mat/0004497) and was half of it in CuCl (whose measured phonon we took from memory), and holes, edges of d or f bands and compounds of Pb, Bi or Po weren't tested."}, "notes": ["The remaining notes are on the crystal's structure and ground state.", "The gap in r²SCAN is typically 20 to 30% too narrow, by our tests."], "structure": {"cell": {"a": 9.197, "c": 9.091}, "sites": [["K", "2a", 0, 0, 0], ["K", "8g", 0.1283, 0.2313, 0.6447], ["Nb", "2c", 0, 0.5, 0.25], ["C", "8g", 0.0341, 0.364, 0.0465], ["C", "8g", 0.0651, 0.274, 0.3077], ["N", "8g", 0.0471, 0.2963, 0.9387], ["N", "8g", 0.1006, 0.1536, 0.3303]], "relaxed_in": "r²SCAN", "starting_structure": "a measured one from the Crystallography Open Database"}, "values": {"electron_frohlich_coupling": null, "electron_polaron_binding_meV": null, "electron_polaron_mass_m_e": null, "hole_frohlich_coupling": null, "hole_polaron_binding_meV": null, "hole_polaron_mass_m_e": null, "mean_longitudinal_polar_phonon_meV": null}, "ground_state": {"method": "r²SCAN", "program": "dft", "energy_above_hull_meV_per_atom": 141, "magnetic_order": "none"}, "notes_on_the_results": {"notes": ["A vibration at Γ is too near zero to tell whether the crystal would distort. It lies at 10i cm⁻¹, and its kinetic energy is 90% K. The model can't be solved with that vibration. ε∞, which doesn't depend on the vibrations, is 2.88."]}, "run_times": {"this_property": ["r²SCAN DFPT Γ-point phonons, permittivity and Born charges with their ground state (22 atoms, 45 k-points, further k-points of its own for the field's response): 70 s on 16 vCPUs (Intel Xeon).", "r²SCAN single point with band energies, 2 runs (22 atoms, 3×3×3 k-mesh): 8 s (bands at 49 k-points) and 14 s (bands at 98 k-points) on 16 vCPUs (AMD EPYC).", "r²SCAN single point with band energies, 3 runs (22 atoms, 3×3×3 k-mesh, bands at 3 k-points): 9 to 12 s each on 4 vCPUs (Intel Xeon), summing to 32 s.", "Together these used 27 vCPU-minutes."]}}